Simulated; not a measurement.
{"formula": "CsYCoSe3", "space_group": "Cmcm", "property": "orbital make-up of the electronic states", "method": {"name": "r²SCAN+rVV10, with Löwdin's projections of the states", "program": "our DFT code", "known_error": "In our tests on 61 crystals, our DFT code and VASP agreed within 0.05 eV on a centre and 1 point on a share nine times in ten, but another choice of orbitals often changes a share by 10 to 60% of itself, and typically moves a centre by 0.1 eV, or by 0.3 for an early metal's d and 0.7 for a metal's p."}, "notes": ["Our DFT code projects the states on free atoms' orbitals, made orthogonal by Löwdin's method, and our own script averages over energy, so counts and shares are approximate.", "A shell's centre is the mean energy of the middle 80% of its filled states, over all its element's atoms, and its marks are the means around their 10% and 90% points. Its count includes its share of the bonds, so a formally empty shell has one too.", "Energies are from the valence-band top, and states are counted down to −12 eV, or −17 for Cs 5p, Y 4d and Se 4p. A shell may have gaps between its marks, so its centre is a mean and needn't be a level. Weight in a distant band can pull a mark far out, and the centre too.", "The shares of the highest filled and the lowest empty state are means over any states that are degenerate with them. Those within 0.3 eV can differ, since a flatter band nearby can outweigh that state.", "The rest of the states lies in shells that aren't named, such as most elements' outer s, or in no orbital, as between the atoms. Most metals' empty p shells aren't projected on, so their neighbours' counts and shares take in part of that weight.", "The empty d shell of Cs isn't projected on, so the other atoms' shares take in part of that weight.", "The d shell of Y is wide enough to take in part of the neighbours' states, so its weight in the filled states can be too high.", "These states are calculated without spin–orbit coupling, which would split Cs 5p and Se 4p.", "The remaining notes are on the crystal's structure and ground state.", "Without a U, the gap in r²SCAN+rVV10 of a compound with moments on an open d shell can be several times too narrow.", "r²SCAN+rVV10 can choose the wrong magnetic order, or give one to a crystal that really has none."], "values": {"filled_shells": {"Cs 5p": {"electrons_per_atom": 6.0, "centre_eV": -8.18, "lower_mark_eV": -8.5, "upper_mark_eV": -7.9}, "Y 4d": {"electrons_per_atom": 1.9, "centre_eV": null, "lower_mark_eV": null, "upper_mark_eV": -1.0}, "Co 3d": {"electrons_per_atom": 7.5, "centre_eV": -2.45, "lower_mark_eV": -4.0, "upper_mark_eV": -0.4}, "Se 4p": {"electrons_per_atom": 4.9, "centre_eV": -2.19, "lower_mark_eV": -3.9, "upper_mark_eV": -0.7}}, "shares_within_0.3_eV_of_the_valence_band_top_percent": {"Se 4p": 50, "Co 3d": 45, "Y 4d": 2, "the rest": 2}, "shares_within_0.3_eV_of_the_conduction_band_bottom_percent": {"Co 3d": 62, "Se 4p": 16, "Y 4d": 15, "the rest": 6}, "shares_of_the_highest_filled_state_percent": {"Se 4p": 55, "Co 3d": 43, "Y 4d": 1, "the rest": 1}, "shares_of_the_lowest_empty_state_percent": {"Co 3d": 59, "Y 4d": 23, "Se 4p": 14, "the rest": 4}}, "structure": {"cell": {"a": 4.099, "b": 15.787, "c": 10.842}, "sites": [["Cs", "4c", 0, 0.2598, 0.25], ["Y", "4a", 0, 0, 0], ["Co", "4c", 0, 0.5355, 0.25], ["Se", "4c", 0, 0.9468, 0.25], ["Se", "8f", 0, 0.3819, 0.5633]], "relaxed_in": "r²SCAN+rVV10", "starting_structure": "a calculated one from the Alexandria database"}, "ground_state": {"method": "r²SCAN+rVV10", "program": "our DFT code", "energy_above_hull_meV_per_atom": 0, "magnetic_order": "antiferromagnetic"}, "notes_on_the_results": {"notes": ["Part of Y 4d lies far down, among the s bands, which pull its lower mark down to −11.3 eV, and can pull its centre too, which comes out at −3.22 eV, so neither is given as a value.", "The highest energy at which Cs 5p holds most of the states is −7.82 eV, and the next band begins 3.00 eV above that."]}, "run_times": {"this_property": ["Our DFT code, r²SCAN+rVV10 single point with density of states (24 atoms, 48 k-points, 245-point k-mesh for the density of states, spin-polarised): 3.4 min on 16 vCPUs (AMD EPYC)."]}}